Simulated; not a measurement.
{"formula": "Cr3GeC2", "space_group": "P6_3/mmc", "property": "orbital make-up of the electronic states", "method": {"name": "r²SCAN, with Löwdin's projections of the states", "program": "our DFT code", "known_error": "In our tests on 61 crystals, our DFT code and VASP agreed within 0.05 eV on a centre and 1 point on a share nine times in ten, but another choice of orbitals often changes a share by 10 to 60% of itself, and typically moves a centre by 0.1 eV, or by 0.3 for an early metal's d and 0.7 for a metal's p."}, "notes": ["Our DFT code projects the states on free atoms' orbitals, made orthogonal by Löwdin's method, and our own script averages over energy, so counts and shares are approximate.", "A shell's centre is the mean energy of the middle 80% of its filled states, over all its element's atoms, and its marks are the means around their 10% and 90% points. Its count includes its share of the bonds, so a formally empty shell has one too.", "Energies are from the Fermi level, and states are counted down to −17 eV. A shell may have gaps between its marks, so its centre is a mean and needn't be a level. Weight in a distant band can pull a mark far out, and the centre too.", "Densities of states are of both spins, and are converged to about 5%, except beside narrow peaks and in dips. Those at the Fermi level are averaged over about 0.1 eV, so beside a steep edge they take in its tail.", "The rest of the states lies in shells that aren't named, such as most elements' outer s, or in no orbital, as between the atoms. Most metals' empty p shells aren't projected on, so their neighbours' counts and shares take in part of that weight.", "The remaining notes are on the crystal's structure and ground state.", "r²SCAN puts the magnetic metals Cr, Fe and Co too low in energy beside many of their compounds, so one that has been made can seem unstable, most of all where that element is among its competing phases.", "r²SCAN can give a metal moments that are too large, or that the real one lacks, and can choose the wrong order."], "values": {"filled_shells": {"Cr 3d": {"electrons_per_atom": 5.0, "centre_eV": -2.74, "lower_mark_eV": -6.8, "upper_mark_eV": -0.4}, "Ge 4s": {"electrons_per_atom": 1.5, "centre_eV": -8.93, "lower_mark_eV": -11.6, "upper_mark_eV": -4.1}, "Ge 4p": {"electrons_per_atom": 2.8, "centre_eV": -3.79, "lower_mark_eV": null, "upper_mark_eV": -1.2}, "C 2p": {"electrons_per_atom": 3.3, "centre_eV": -4.27, "lower_mark_eV": -6.1, "upper_mark_eV": -1.7}}, "states_at_the_fermi_level_per_eV_per_atom": 0.65, "mean_states_per_eV_per_atom_in_ranges_from_the_fermi_level": {"−1.5 to 0 eV": 0.64, "−0.3 to 0 eV": 0.74, "0 to 0.3 eV": 0.52, "0 to 1.5 eV": 0.43}, "shares_at_the_fermi_level_percent": {"Cr 3d": 73, "C 2p": 13, "Ge 4p": 10, "Ge 4s": 1, "the rest": 3}, "states_at_the_fermi_level_per_eV_per_atom_of_its_element": {"Cr 3d": 0.95, "Ge 4s": 0.036, "Ge 4p": 0.38, "C 2p": 0.25}}, "structure": {"cell": {"a": 3.006, "c": 16.739}, "sites": [["Cr", "2a", 0, 0, 0], ["Cr", "4f", "1/3", "2/3", 0.1295], ["Ge", "2b", 0, 0, 0.25], ["C", "4f", "1/3", "2/3", 0.5721]], "relaxed_in": "r²SCAN", "starting_structure": "a calculated one from the Open Quantum Materials Database"}, "ground_state": {"method": "r²SCAN", "program": "our DFT code", "energy_above_hull_meV_per_atom": 15, "magnetic_order": "ferrimagnetic"}, "notes_on_the_results": {"notes": ["Part of Ge 4p lies far down, among the s bands, which pull its lower mark down to −8.6 eV, so that isn't given as a value.", "Within 1.5 eV of the Fermi level the density of states, per eV and atom and averaged over about 0.1 eV, is highest (0.77) at −0.10 eV. It stays above half of that from −1.88 to +1.08 eV, which reaches beyond those 1.5 eV. Within 1.5 eV of the Fermi level it is lowest (0.33) at +1.25 eV."]}, "run_times": {"this_property": ["Our DFT code, r²SCAN single point with density of states (12 atoms, 588 k-points, 2,500-point k-mesh for the density of states, spin-polarised): 44 s on 16 vCPUs (Intel Xeon)."]}}